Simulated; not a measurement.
{"formula": "KMnPO3F3", "space_group": "P2_1/c", "property": "lattice thermal conductivity", "of": {"temperature_K": 600}, "method": {"name": "the phonons' Boltzmann equation with three-phonon, four-phonon and isotope scattering but none by spins, and wave-like tunnelling between branches, on forces from r²SCAN+U", "program": "The DFT code, phono3py 4.13 and FourPhonon 1.3, with our own scripts for the force constants", "known_error": "In our tests near 300 K, some in PBEsol, crystals that were too anharmonic for this method or had imaginary modes came out at 0.3 to 4 times the measured value."}, "notes": ["The forces are those of the ferromagnetic state that was calculated, at 0 K. Heat that the spins carry is left out, and so is their scattering of phonons. That scattering would lower the lattice's part, above all where the spins are disordered. In our test at 300 K, MnF₂, MnO and MnTe, and NiO and Fe₂O₃ with a U, came out at 0.7 to 1.4 times their measured conductivities, but Cr₂O₃ at 3.4 times.", "An element's sites are numbered in the order in which the structure lists them.", "Wavevectors q are in the reciprocal axes of the conventional cell.", "The remaining notes are on the crystal's structure and ground state.", "In our tests on oxides, the gap in r²SCAN with a U missed measured ones by 0.5 eV on average, and was about as often too wide as too narrow.", "r²SCAN+U can choose the wrong magnetic order, or give one to a crystal that really has none."], "caution": "Some of these results are doubtful; see the notes after them.", "structure": {"cell": {"a": 5.415, "b": 12.513, "c": 7.751, "beta": 114.62}, "sites": [["K", "4e", 0.1523, 0.2003, 0.69], ["Mn", "2a", 0, 0, 0], ["Mn", "2d", 0.5, 0, 0.5], ["P", "4e", 0.3712, 0.6075, 0.3141], ["O", "4e", 0.1816, 0.6052, 0.4133], ["O", "4e", 0.3013, 0.5248, 0.1568], ["O", "4e", 0.333, 0.1152, 0.0542], ["F", "4e", 0.1661, 0.5562, 0.7443], ["F", "4e", 0.2931, 0.7186, 0.2071], ["F", "4e", 0.3621, 0.1356, 0.455]], "relaxed_in": "r²SCAN+U (U = 1.7 eV on Mn)", "starting_structure": "a measured one from the Crystallography Open Database"}, "values": {"conductivity_W_per_m_K": null}, "ground_state": {"method": "r²SCAN+U", "program": "dft", "energy_above_hull_meV_per_atom": 0, "magnetic_order": "ferromagnetic", "kind_of_order_is_decided_in_this_method": false}, "notes_on_the_results": {"notes": ["The conductivity isn't settled, since at 600 K the calculated widths of its phonons are on average 9.1% of their frequencies, and we trust this perturbation theory only up to 8%. Without four-phonon scattering, whose calculated rates are unsure once they are so high, the mean width would be 4.8%. The fitted force constants give no imaginary phonon.", "The solution itself came to 0.91 W/(m K), as a mean over directions. That and the figures below may be far off, and count as no values. In our tests, crystals that were too anharmonic mostly came out at 0.4 to 0.9 times their measured conductivities, but CuI at 4 times. The force constants were fitted to the forces in 70 randomly displaced supercells, with Born charges found by perturbation theory with PBEsol+U, on the crystal as relaxed in that, with a U of 3.9 eV on Mn.", "By direction, the solution came to 1.13 W/(m K) along a, 0.56 along b and 1.27 along c, and its principal values are 0.56, 0.78 and 1.38. The lowest lies along b.", "The heat capacity is 2.82 MJ/(m³ K). In displacements as large as classical thermal motion's, the cubic forces are 21% of the harmonic ones. The strongest bonds set that figure, which says little of a loosely held atom. Over all the modes, most of which carry little heat, the phonons' widths are on average 9.1% of their frequencies, and would be 4.8% without four-phonon scattering. Four-phonon collisions make 32% of the scattering of those that carry the heat.", "Half of the heat is carried by phonons below 53 cm⁻¹, and nine tenths below 402, in a spectrum that reaches 1212 and whose widest gap runs from 828 to 1013. Half is carried by free paths of over 3.0 nm, in modes that hold 0.84% of the heat capacity. Half is carried by phonons that are faster than 2.4 km/s, and half by those that live longer than 1.3 ps. These medians follow whichever modes still carry the heat, so more scattering can raise them. Those figures are of the mean over directions. In the worst one, half of the heat is carried by modes that hold 0.21% of the heat capacity, and the carriers' velocities have a median component that way of 1.7 km/s, and their lifetimes a median of 1.9 ps. In the best, those are 0.99%, 1.9 km/s and 0.72 ps.", "By frequency, in steps of 100 cm⁻¹ from zero, the shares of the heat are 69, 7, 5, 9, 2, 3 and 1%, with 4% above 700. By branch, counted from the lowest at each wavevector, the first 6 carry 18, 19, 15, 4, 7 and 1%, and the other 102 together 35%.", "These are the 8 modes with the largest shares of the heat on this mesh of 135 wavevectors, each with its number of equivalent wavevectors, its frequency, speed and lifetime, and their joint share: branch 3 at q = (1/9, 0, 0), ×2, 38 cm⁻¹, 4.9 km/s, 4.6 ps, 5.1%; branch 3 at q = (0, 0, 1/5), ×2, 49 cm⁻¹, 4.7 km/s, 2.3 ps, 2.9%; branch 2 at q = (1/9, 0, −1/5), ×2, 28 cm⁻¹, 3.0 km/s, 5.5 ps, 2.8%; branch 2 at q = (1/9, 1/3, −1/5), ×4, 35 cm⁻¹, 2.5 km/s, 3.8 ps, 2.4%; branch 3 at q = (1/9, 0, −1/5), ×2, 54 cm⁻¹, 5.3 km/s, 1.5 ps, 2.4%; branch 1 at q = (1/9, 1/3, 0), ×4, 29 cm⁻¹, 2.4 km/s, 4.2 ps, 2.4%; branch 5 at q = (1/9, 1/3, 0), ×4, 50 cm⁻¹, 4.0 km/s, 1.4 ps, 2.3%; branch 2 at q = (0, 0, 1/5), ×2, 28 cm⁻¹, 2.9 km/s, 4.2 ps, 1.9%. The modes nearest Γ also stand for the longer waves that the mesh misses, so their shares, and those of the lowest frequencies, depend on the mesh. The four-phonon rates are sampled at random, so the lifetime and share of a mode that is scattered mostly that way can be far off.", "It would be 32% higher without four-phonon scattering, the same with one isotope of each element, and the same by relaxation times, which treat every collision as resisting the flow. Tunnelling between modes gives 53% of it, or 0.48 W/(m K), which is left out of the shares of the heat above. Our own correction for the longest sound waves, which phono3py's mesh samples poorly, gives 8% of the conductivity. In grains of 100 nm, whose walls scatter every phonon, it is 0.88 W/(m K), or 97% as much. That includes 0.48 W/(m K) of tunnelling, which was calculated again with the walls' scattering added to the modes' widths. Of the heat in those grains, tunnelling aside, half is carried below 54 cm⁻¹ and nine tenths below 440, and the lowest three branches carry 50%. With tunnelling, the conductivity within such a grain is 1.09 W/(m K) along a, 0.55 along b and 1.24 along c. Tunnelling isn't calculated again for the mean values without four-phonon scattering and with one isotope of each element, but is held at 0.48 W/(m K).", "By the fitted force constants, the lowest optical mode at Γ is 44 cm⁻¹, with 32% of its kinetic energy on Mn (17% on Mn1 and 15% on Mn2), 26% on F (11% on F1), 26% on O and 14% on P; and the lowest mode of the waves that double the cell, at q = (0, 1/2, 0), is 28 cm⁻¹, with 26% of its kinetic energy on Mn (13% on Mn1 and 13% on Mn2), 25% on F, 22% on O, 14% on K and 13% on P. Under 40 cm⁻¹ the fit can be off by tens of cm⁻¹, and can hide a weak instability. A mode can be low because its atoms are heavy, so these shares needn't show which atom is held most loosely.", "At 600 K its phonons are strongly damped. Heat then also shifts their frequencies, which is left out, and can change the value by a third or more.", "A separate calculation of its harmonic spectrum, by frozen waves, found no imaginary mode at its own wavevectors.", "The remaining notes are on the crystal's structure and ground state.", "The magnetic order is undecided, since the lowest states are too close to rank with confidence."]}, "run_times": {"this_property": ["Drawing of randomly displaced supercells: 4 s on 4 vCPUs (AMD EPYC).", "r²SCAN+U single point, 74 runs (spin-polarised): from 39 s (108 atoms, 6 k-points) to 6.5 min (180 atoms, 8 k-points) on 16 vCPUs, summing to 3.4 h.", "PBEsol+U single point, 2 runs (36 atoms, 24 k-points, spin-polarised): 52 to 55 s each on 4 vCPUs (Intel Xeon).", "PBEsol+U single point (36 atoms, 80 k-points, spin-polarised): 35 s on 16 vCPUs (Intel Xeon).", "PBEsol+U search for the lowest filling of the orbitals (36 atoms, 6 k-points, spin-polarised, light settings): 47 s on 4 vCPUs (Intel Xeon).", "PBEsol+U relaxation (36 atoms, 24 k-points, spin-polarised, 7 steps): 32 s on 16 vCPUs (Intel Xeon).", "PBEsol+U single point with band energies, 2 runs (36 atoms, 80 k-points, spin-polarised): 63 s (bands at 15 k-points) and 96 s (bands at 68 k-points) on 16 vCPUs (Intel Xeon).", "PBEsol+U DFPT permittivity and Born charges with their ground state (36 atoms, 40 k-points, further k-points of its own for the field's response, spin-polarised): 2.5 min on 16 vCPUs (Intel Xeon).", "phono3py and FourPhonon, phonon Boltzmann transport with three-phonon scattering and randomly sampled four-phonon processes, after a fit of force constants to given forces (36 atoms, 135 three-phonon q-points): 13 min on 16 vCPUs (AMD EPYC).", "Together these used 60 vCPU-hours."]}}